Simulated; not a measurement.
{"formula": "Ba2P2S6", "space_group": "P2_1/c", "property": "large polarons", "method": {"name": "r²SCAN+rVV10, by Fröhlich's model and Feynman's solution of it, from the band masses, the Born charges and the vibrations at Γ, with the response to a field in r²SCAN", "program": "dft", "known_error": "In our tests on six simple semiconductors and halides, the electrons' coupling lay within 20% of the value that follows from measurements in five (listed by Devreese, arXiv:cond-mat/0004497) and was half of it in CuCl (whose measured phonon we took from memory), and holes, edges of d or f bands and compounds of Pb, Bi or Po weren't tested."}, "notes": ["Masses are in electron masses, at the polar phonons' energy from each band edge, and α is the Fröhlich coupling. The model leaves out short-range forces, which can trap a carrier whatever its α.", "Here k is in the reciprocal vectors of the cell that is given.", "The remaining notes are on the crystal's structure and ground state.", "The gap in r²SCAN+rVV10 is typically 20 to 30% too narrow, by our tests."], "structure": {"cell": {"a": 6.738, "b": 7.568, "c": 11.951, "beta": 123.17}, "sites": [["Ba", "4e", 0.2103, 0.0932, 0.2497], ["P", "4e", 0.1067, 0.6154, 0.061], ["S", "4e", 0.1369, 0.2054, 0.9622], ["S", "4e", 0.283, 0.7023, 0.9784], ["S", "4e", 0.3136, 0.5265, 0.2508]], "relaxed_in": "r²SCAN+rVV10", "starting_structure": "a measured one from the Crystallography Open Database"}, "values": {"electron_frohlich_coupling": null, "electron_polaron_binding_meV": null, "electron_polaron_mass_m_e": null, "hole_frohlich_coupling": 3.31, "hole_polaron_binding_meV": 80, "hole_polaron_mass_m_e": 4.0, "mean_longitudinal_polar_phonon_meV": 23}, "ground_state": {"method": "r²SCAN+rVV10", "program": "dft", "energy_above_hull_meV_per_atom": 0, "magnetic_order": "none"}, "notes_on_the_results": {"notes": ["ε∞ is 4.64 and ε₀ is 8.51, and 1/ε∞ − 1/ε₀, as a mean over directions, is 0.0979. The longitudinal polar modes that screen most lie between 15 and 76 meV. One mean stands for them only roughly.", "Electrons, at the zone-boundary point k = (0.5, 0, 0): the conductivity mass is 1.2, and α uses ⟨√m⟩² = 1.8. Summed over the polar modes, α is 3.34, and with a mean phonon of 23 meV the length √(ħ/2mω) is 9.4 Å. The polaron is bound by 82.1 meV, and its mass is 3.8. With the band's anisotropy, the coupling adds to the polaron's mass, to first order, as α = 5.08 would in a round band. By direction and band, the masses run from about 0.49 to 9.6 or more, so one mass stands for them only roughly. The conductivity mass and the polaron's mass are unsure, since they depend on how the band is interpolated and averaged between the calculated directions. None of these numbers for the electrons counts as a value, since in r²SCAN+rVV10 another valley at a point near k = (0.16, 0.33, −0.59), or a flat stretch of the band, lies within 0.05 eV of their edge, and the model leaves that out.", "Holes, at the zone-boundary point k = (0.5, 0, 0): the conductivity mass is 1.6, and α uses ⟨√m⟩² = 1.8. Summed over the polar modes, α is 3.31, and with a mean phonon of 23 meV the length √(ħ/2mω) is 9.5 Å. The polaron is bound by 80.5 meV, and its mass is 4.0. With the band's anisotropy, the coupling adds to the polaron's mass, to first order, as α = 4.19 would in a round band. By direction and band, the masses run from about 0.77 to 9.9 or more, so one mass stands for them only roughly. The band is no ellipsoid, and by a rough estimate its warping could change the polaron's mass by a tenth to a fifth. Another valley at the zone-boundary point k = (0.5, 0.5, −0.5), 0.05 eV further from the gap, is left out.", "Each band within 0.12 eV of an edge is calculated out to 0.4 Å⁻¹ from it, and interpolated smoothly between the calculated directions. The conductivity mass is from the carriers' mean squared speed in those bands, by Boltzmann's weights. Their kT is set to two fifths of the phonons' energy, so that a parabolic band's current would be carried at that energy.", "For the coupling and the range of masses, a band is taken as a parabola in each direction, which understates α and the polaron's mass where it flattens further out. Where it doesn't reach the phonons' energy, the parabola is fitted where it comes nearest to that, and is rough. In the coupling, a split-off band counts by its Boltzmann factor at 300 K, or is left out if it's over 0.04 eV away and flat in some direction. A polaron's mass is the conductivity mass times the factor that Feynman's whole solution gives for the ellipsoid that best fits its band."]}, "run_times": {"this_property": ["r²SCAN+rVV10 finite-difference Γ-point phonons with their ground state (20 atoms, 24 k-points): 2.1 min on 16 vCPUs (AMD EPYC).", "r²SCAN DFPT permittivity and Born charges with their ground state (20 atoms, 24 k-points, further k-points of its own for the field's response): 24 s on 16 vCPUs (AMD EPYC).", "r²SCAN+rVV10 single point with band energies, 6 runs (20 atoms, 24 k-points): from 6 s (bands at 15 k-points) to 18 s (bands at 105 k-points) on 16 vCPUs (AMD EPYC), summing to 60 s.", "r²SCAN+rVV10 single point with band energies (20 atoms, 24 k-points, bands at 9 k-points): 40 s on 4 vCPUs (Intel Xeon).", "Together these used 59 vCPU-minutes."]}}